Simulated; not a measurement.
{"formula": "CsY(SeO3)Cl2", "space_group": "P2_1/c", "property": "dielectric response", "method": {"name": "r²SCAN perturbation theory for the field, and r²SCAN+rVV10 finite displacements for the vibrations, at 0 K", "program": "dft", "known_error": "In our tests against measurements, in r²SCAN, electronic permittivities of main-group and closed-shell compounds were typically 4% too high (65 crystals), and static ones under 20 were 4% off (85, mostly measured at room temperature)."}, "notes": ["The indices and the reflectance, at normal incidence, hold well below the gap and above the vibrations, and the polarisability is by Clausius and Mossotti's relation. A single permittivity is a mean over directions, and the single index and the reflectance follow from the mean electronic permittivity. The principal indices are listed lowest first, and the birefringence is their spread.", "Tensors have x along a and y in the plane of a and b, and a Born tensor is that of the atom at its site's listed position, with a row for each direction of the field. An element's sites are numbered in the structure's order.", "The listed frequencies are harmonic, at Γ and transverse, with each degenerate set given once. Stability away from Γ wasn't calculated.", "The remaining notes are on the crystal's structure and ground state.", "The gap in r²SCAN+rVV10 is typically 20 to 30% too narrow, by our tests."], "caution": "Some of these results are doubtful; see the notes after them.", "values": {"static_permittivity": 7.02, "electronic_permittivity": 2.75, "ionic_permittivity": 4.27, "refractive_index": 1.66, "principal_refractive_indices": [1.621, 1.646, 1.705], "birefringence": 0.084, "reflectance_below_the_gap": 0.061, "electronic_polarisability_Å3_per_formula_unit": 17.3, "static_permittivity_tensor": [[7.57, 0, -0.49], [0, 7.91, 0], [-0.49, 0, 5.58]], "electronic_permittivity_tensor": [[2.91, 0, -0.01], [0, 2.71, 0], [-0.01, 0, 2.63]], "born_charges_e": [{"site": "Cs", "mean": 1.3, "tensor": [[1.3, -0.07, 0.07], [-0.06, 1.18, 0.04], [0.11, 0.06, 1.44]]}, {"site": "Y", "mean": 3.83, "tensor": [[4.14, -0.03, 0.1], [0, 4.05, -0.05], [-0.18, -0.12, 3.31]]}, {"site": "Se", "mean": 2.61, "tensor": [[3.67, 0.02, -0.23], [0.02, 2.8, -0.08], [-0.07, -0.01, 1.35]]}, {"site": "Cl1", "mean": -1.19, "tensor": [[-0.95, 0.05, 0], [0.04, -0.94, 0.09], [0.06, 0.06, -1.66]]}, {"site": "Cl2", "mean": -1.2, "tensor": [[-1.12, -0.03, 0.08], [-0.01, -0.82, 0.15], [-0.01, 0.14, -1.67]]}, {"site": "O1", "mean": -1.85, "tensor": [[-2.07, -0.38, -0.52], [-0.72, -2.62, -0.52], [-0.07, -0.05, -0.86]]}, {"site": "O2", "mean": -1.86, "tensor": [[-2.03, 0.52, -0.47], [0.76, -2.78, 0.49], [-0.02, 0.02, -0.76]]}, {"site": "O3", "mean": -1.64, "tensor": [[-2.95, -0.1, 0.97], [-0.05, -0.85, 0.06], [0.18, 0.03, -1.14]]}], "infrared_active_frequencies_cm-1": [23, 32, 40, 44, 54, 60, 63, 70, 77, 81, 85, 96, 99, 107, 109, 130, 130, 136, 143, 148, 150, 186, 197, 199, 204, 228, 241, 246, 257, 257, 265, 276, 294, 322, 383, 441, 453, 494, 497, 668, 725, 786, 787, 858, 866], "permittivity_that_each_adds": [0.05, 0.15, 0.05, 0.27, 0.35, 0.03, 0.1, 0.31, 0.08, 0.37, 0.19, 0.02, 0.14, 0.03, 0.04, 0.0, 0.0, 0.19, 0.01, 0.04, 0.01, 0.26, 0.01, 0.01, 0.01, 0.09, 0.0, 0.46, 0.0, 0.35, 0.0, 0.02, 0.1, 0.08, 0.0, 0.0, 0.03, 0.13, 0.0, 0.19, 0.0, 0.0, 0.09, 0.02, 0.0], "other_optical_frequencies_cm-1": [19, 20, 34, 36, 39, 46, 50, 52, 57, 58, 63, 75, 82, 85, 95, 99, 108, 108, 129, 130, 134, 142, 150, 150, 186, 197, 199, 203, 223, 240, 246, 249, 265, 276, 294, 298, 322, 383, 440, 462, 497, 497, 668, 725, 786, 787, 862, 866], "highest_polar_longitudinal_frequency_cm-1": 869}, "structure": {"cell": {"a": 6.623, "b": 6.933, "c": 17.593, "beta": 102.51}, "sites": [["Cs", "4e", 0.246, 0.2102, 0.0579], ["Y", "4e", 0.1388, 0.67, 0.2576], ["Se", "4e", 0.3611, 0.1785, 0.2948], ["Cl", "4e", 0.1262, 0.6907, 0.1071], ["Cl", "4e", 0.2342, 0.6383, 0.4108], ["O", "4e", 0.178, 0.1555, 0.7524], ["O", "4e", 0.1863, 0.5057, 0.7697], ["O", "4e", 0.4907, 0.6606, 0.2706]], "relaxed_in": "r²SCAN+rVV10", "starting_structure": "a calculated one from the Materials Project"}, "ground_state": {"method": "r²SCAN+rVV10", "program": "dft", "energy_above_hull_meV_per_atom": 3, "magnetic_order": "none"}, "notes_on_the_results": {"notes": ["Of the 4.27 that the ions add to the mean permittivity, 0.46 comes from the vibration at 246 cm⁻¹ (kinetic energy 41% Y, 37% O and 13% Cl), 0.37 from that at 81 cm⁻¹ (65% Cl and 21% Cs) and 0.35 from that at 54 cm⁻¹ (71% Cl and 19% O). The lowest vibration that adds 0.1 or more is at 32 cm⁻¹ (78% Cs and 10% Cl), and adds 0.15. The polar vibrations' mean frequency, weighted by what each adds and taken over inverse squares, is 79 cm⁻¹. That leaves out those under 32 cm⁻¹, which together add only 0.05.", "The lowest optical vibration's kinetic energy is 29% Y, 27% Se, 16% O, 15% Cs and 13% Cl, and the highest one's 92% O.", "The lowest frequency is too near zero to tell whether the crystal would distort, since for such a vibration a real one under 20 cm⁻¹ can't be told from an imaginary one.", "The structure's symmetry forbids piezoelectricity."]}, "run_times": {"this_property": ["r²SCAN+rVV10 finite-difference Γ-point phonons with their ground state (32 atoms, 12 k-points): 6.3 min on 16 vCPUs (Intel Xeon).", "r²SCAN DFPT permittivity and Born charges with their ground state (32 atoms, 12 k-points, further k-points of its own for the field's response): 29 s on 16 vCPUs (Intel Xeon).", "Together these used 1.8 vCPU-hours."]}}